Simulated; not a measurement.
{"property": "binding of a point defect to a dislocation", "host": "GaAs", "host_structure": "zinc-blende", "dislocation": "Frank partial of vacancy type", "burgers_vector": "1/3⟨111⟩, 3.27 Å long", "line": "⟨110⟩", "fault_plane": "{111}", "core": "As core", "form": "a bonding that the learned potential proposed, split or spread over 10 Å", "defect": "interstitial F", "series": ["Interstitials at the Frank partial of vacancy type (As core) in GaAs, by defect", "Interstitial F at the dislocations of GaAs, by dislocation"], "definition": "The defect's energy in the perfect crystal less that at its best place found at the core, each over the same cell without it, so that a positive value means attraction. The defect is defined by the atoms added and removed, and may take any shape. The main value has the Fermi level 58% of the way up each method's own gap, which is about as near to the middle as the clean cores stay neutral in both r²SCAN and HSE06, and on each side the charge that HSE06 makes stable there, among those found. The cores' own bands keep their filling.", "cell": "A periodic cell of 616 atoms, 16.0 Å long along the line, has two straight dislocations of opposite sign, joined by a ribbon of intrinsic stacking fault. Each lies 18 Å from the nearest other, and the cell was strained to cancel its mean stress, except along the line. The two cores are chemically unlike, and can carry opposite charges, which shifts each one's electrostatic potential. One dislocation takes the defect.", "method": "Plane-wave PAW DFT in our DFT code, at 0 K, with no vibrations or spin–orbit coupling. Every run has a cutoff of 330 eV (the middle of its fade, and below the program's default for many elements), with our DFT code's larger frozen core for As, and Gaussian smearing of 0.01 eV. r²SCAN relaxed the structures, at its own lattice. The values in HSE06 and a dielectric-dependent r²SCAN hybrid (8.6% exact exchange, which is 1/ε∞ in r²SCAN) are single points on those. Each supercell's energy follows our DFT code's search for lower electronic states, magnetic ones included. The reference is a perfect supercell of 576 atoms with the same length along the line. Forces are under 0.02 eV/Å, at the k-point (¼, ¼, ¼). Charged cells have Kumagai and Oba's correction, with r²SCAN's static permittivity (a mean of 13.7), and the two cells are aligned by the potential at the atoms farthest from the cores. A charge counts only where our own test finds its carriers bound to the defect, and not spread through the cell or along a core. A carrier that only a hybrid's own relaxation would trap is missed.", "search": "At the core the learned potential PET-MAD made 96 relaxations, from unlike hollows and other places and from random leaps. At each charge of the main search another learned potential relaxed 76 starts. DFT relaxed 39 structures: the lowest of those, and at other charges its own lowest and some with a bond opened, and some in or beside the form in which the clean core traps a pair of carriers. The perfect crystal was searched likewise, with 8 in DFT.", "known_errors": "This kind of calculation missed its small check against measurements. In Si, r²SCAN binds neutral O 44% and neutral B 90% more strongly than measured, and neutral Au 53% more weakly, though measurements average over sites. A weaker check of sites, mostly against images of nitride alloys, passed with 9 of 10: in eight cases in GaN, AlN and diamond (four from one experiment) r²SCAN puts the solute on the observed side of the core, as its size alone would, and in GaN it picks the dislocation that gathers more Al, but not the one that gathers more Mg. Binding energies in other hosts, and the charge levels, are unchecked. In 15 repeats, a cell with 1.8 times the atoms changed r²SCAN's binding by 0.025 eV (3%) on average, and by up to 0.08 eV (20%) for a charged dopant in GaAs. In 5, a longer line changed it by 0.016 eV (1%) on average. In 29 random cases, two searches from different seeds, one twice as wide and neither with exchanges of atoms, gave main values within 0.05 eV in 25. For a vacancy and an interstitial in SiC they differed by 0.6 and 0.7 eV (19 and 66%). In 6 cases the energy at some charge differed by over 0.1 eV, so the other charges and the levels are less sure. On 67 bindings in 14 semiconductors, r²SCAN in VASP differed by 0.024 eV (2%) on average, and at most by 0.18 eV (43%), for Cu in InP. That leaves out five in which VASP ended in another spin state, and those in which it gave no value. In 58 tests of r²SCAN, PBEsol and RPBE on small cells, these settings gave forces within 0.5% of those at 600 eV with the default cores.", "doubts": ["A charged defect's binding here includes the electrostatic potential of a charged line, which depends on the distance to the other core, and in a real crystal on its screening.", "Some of these results are doubtful; see the notes after them."], "charge": {"at_the_core": 1, "in_the_perfect_crystal": -1}, "binding_energy_eV": {"r²SCAN": 1.13, "HSE06": 1.17, "dielectric-dependent r²SCAN hybrid": 1.09}, "agreement": "All find attraction. They span 0.08 eV, or 7% of their mean size.", "by_charge": {"+3": {"r²SCAN at the core": "1 Ga at 1.84 Å, 0.0 μB, but not stable while the clean core is neutral, so the core itself may hold these carriers", "r²SCAN in the perfect crystal": "not calculated"}, "+2": {"r²SCAN at the core": "1 Ga at 1.84 Å, 1.0 μB, but not stable while the clean core is neutral, so the core itself may hold these carriers", "r²SCAN in the perfect crystal": "not calculated"}, "+1": {"r²SCAN at the core": "1 Ga at 1.89 Å, 0.0 μB", "r²SCAN in the perfect crystal": "1 As + 1 Ga at 1.87–1.95 Å, 0.0 μB, and metastable, as freeing carriers to a band gains 0.08 eV"}, "0": {"r²SCAN at the core": "1 Ga at 1.89 Å, 1.0 μB", "r²SCAN in the perfect crystal": "leaves holes in a band"}, "−1": {"r²SCAN at the core": "1 Ga at 1.89 Å, 0.0 μB", "r²SCAN in the perfect crystal": "4 Ga at 2.30–2.33 Å, 0.0 μB", "binding_eV": {"r²SCAN": 1.02, "HSE06": 1.04}}, "−2": {"r²SCAN at the core": "1 Ga at 1.89 Å, 1.0 μB, but not stable while the clean core is neutral, so the core itself may hold these carriers", "r²SCAN in the perfect crystal": "not calculated"}, "−3": {"r²SCAN at the core": "1 Ga at 1.89 Å, 0.0 μB, but not stable while the clean core is neutral, so the core itself may hold these carriers", "r²SCAN in the perfect crystal": "not calculated"}}, "charge_levels": {"about": "Transitions between the charges that count, in eV above the perfect crystal's valence edge, so with no shallow, hydrogen-like ones. HSE06 has only the charges that r²SCAN makes stable, or nearly so, in or near its gap, at the core or in the crystal. The core's are given only within the window in which the clean core stays neutral, as judged by the clean array's bands and by opening or forming a bond to trap two carriers, with like trials of one. Here it's narrowed by a deeper trap, which separate runs found by relaxing a guest's charged form without the guest.", "r²SCAN": {"crystal's_gap": 0.96, "in_the_perfect_crystal": "none found", "window": [0.5, 0.77], "at_the_core": {"+1/−1": 0.61}, "binding_eV_with_the_Fermi_level_at_the_window's_ends": [1.24, 1.02]}, "HSE06": {"crystal's_gap": 1.36, "in_the_perfect_crystal": {"+1/−1": 0.23}, "window": [0.74, 1.06], "at_the_core": {"+1/−1": 0.86}, "binding_eV_with_the_Fermi_level_at_the_window's_ends": [1.27, 1.04]}}, "by_place": {"about": "r²SCAN's binding at each unlike place that it relaxed, with the charge −1 there and in the perfect crystal.", "columns": ["x from the core's middle (Å)", "y", "the clean site's volume (% over the crystal's)", "nearest atoms", "binding (eV)"], "rows": [[-1.6, -2.4, 12.9, "1 Ga at 1.89 Å", 1.02], [-0.6, -1.4, 10.9, "1 Ga at 1.87 Å", 0.91], [-1.6, -2.5, 10.6, "1 Ga at 1.92 Å", 0.89], [-0.9, -1.6, 10.1, "1 Ga at 1.84 Å", 0.75], [-1.2, -1.6, 10.1, "2 Ga at 1.97–2.12 Å", 0.62], [-0.4, -0.8, 8.1, "1 Ga at 1.88 Å", 0.45], [-1.4, -2.1, 10.5, "1 Ga at 1.85 Å", -0.25], [1.3, -0.4, 4.4, "1 As at 1.85 Å", -0.31]]}, "structures_in_r²SCAN": {"about": "Of the main states. Atoms are given in Å from the guest, with z along the line, and at the core y normal to {111}. The crystal's nearest neighbours are 2.45 Å apart. An interstitial's clean site is the six nearest atoms of the clean cell. A Löwdin charge depends on its basis, and suits only a comparison of the two places.", "clean_core": {"period_ang": 8.02, "in_8.02_ang_of_line": {"rings_of_3_4_5_or_7_atoms": {"5": 7, "7": 7}, "atoms_without_their_four_usual_neighbours": {"As bonded to 1 As and 2 Ga": 1, "As bonded to 1 As and 3 Ga": 5, "As bonded to 3 Ga": 1}}, "shortest_and_longest_bonds_ang": {"Ga–As": [2.4, 2.64], "As–As": [2.52, 2.53]}, "least_and_greatest_bond_angle_deg": [88, 135]}, "at_the_core": {"ang_from_the_core's_middle": 2.8, "side": "away from the extra half-plane (stretched)", "clean_site's_Voronoi_volume_percent_over_the_crystal's": 12.9, "electron's_potential_energy_at_the_clean_site_over_the_far_atoms'_eV": -0.21, "nearest_atoms": "1 Ga at 1.89 Å", "host_atoms_that_moved_over_0.3_bonds": 4, "Lowdin_charge_e": -0.54, "moment_added_to_the_cell_muB": 0.0, "charge_correction_eV": 0.04, "atoms": ["F 0.00 0.00 0.00", "Ga -1.20 -0.09 -1.45", "Ga -1.68 -0.34 2.24", "As -2.84 -1.08 0.20", "As 0.50 -1.61 -2.55", "As 2.68 1.36 -0.99", "As -1.31 2.48 -1.82", "As -1.38 2.16 2.19", "As 0.41 -1.64 2.96", "As 2.83 1.10 1.56", "Ga 2.77 -0.98 -1.76", "Ga 1.08 2.65 2.29", "Ga 2.75 -1.20 2.27", "Ga -2.54 3.20 0.17", "As 3.78 -2.10 0.22", "Ga 0.78 3.97 -1.75"]}, "in_the_perfect_crystal": {"nearest_atoms": "4 Ga at 2.30–2.33 Å", "host_atoms_that_moved_over_0.3_bonds": 0, "Lowdin_charge_e": -0.52, "moment_added_to_the_cell_muB": 0.0, "charge_correction_eV": 0.06, "atoms": ["F 0.00 0.00 0.00", "Ga -2.17 -0.77 0.00", "Ga 0.01 2.32 0.00", "Ga 1.10 -0.78 -1.90", "Ga 1.10 -0.78 1.90", "As -2.37 1.68 0.00", "As -1.18 -1.68 -2.06", "As -1.18 -1.68 2.06", "As 1.20 1.68 -2.05", "As 1.20 1.68 2.06", "As 2.38 -1.68 0.00"]}}, "notes_on_the_results": {"doubts": ["With the guest taken out again, the dislocation relaxed up to 0.13 eV below the clean cell in r²SCAN. In every method such a fall is taken off the binding of each state whose core has changed in that way, which for the main one is 0.13 eV in r²SCAN, 0.16 eV in HSE06 and 0.14 eV in the dielectric-dependent r²SCAN hybrid. A state that is only about halfway there is unsure by the whole fall, and a level includes any difference between its two charges' falls.", "Atoms over two bonds from the defect moved by up to 1.2 Å, so the core has shifted or been rebuilt, and the value holds for one defect in each 16 Å of line."]}, "run_times": ["r²SCAN relaxation of the host alone in the dipole's cell, with a search for lower electronic states, in our DFT code (616 atoms): 56 s on one H200.", "a search of a defect's sites and shapes, with the learned potential PET-MAD, 2 runs (576 to 616 atoms): 275 to 417 s each on 16 vCPUs (AMD EPYC).", "r²SCAN relaxation of the defect in the dipole's cell, with a search for lower electronic states, in our DFT code, 39 runs (617 atoms): 57 to 170 s each on one H100.", "relaxations with a learned potential, and not DFT, 12 runs (577 to 617 atoms): 7 to 25 s each on one shared H100.", "r²SCAN relaxation of the host after the guest has left, in the dipole's cell, with a search for lower electronic states, in our DFT code, 10 runs (616 atoms): 54 to 79 s each on one H100.", "HSE06 single point of the defect in the dipole's cell, with a search for lower electronic states, in our DFT code, 6 runs (617 atoms): 127 to 137 s each on one H100.", "HSE06 single point of the host alone in the dipole's cell, with a search for lower electronic states, in our DFT code (616 atoms): 108 s on one H200.", "HSE06 single point of the host after the guest has left, in the dipole's cell, with a search for lower electronic states, in our DFT code (616 atoms): 120 s on one H100.", "r²SCAN relaxation of carriers that the clean core traps, in the dipole's cell, with a search for lower electronic states, in our DFT code, 2 runs (616 atoms): 76 to 83 s each on one H200.", "HSE06 single point of carriers that the clean core traps, in the dipole's cell, with a search for lower electronic states, in our DFT code (616 atoms): 102 s on one H200.", "r²SCAN relaxation of carriers that the clean core traps, in the dipole's cell, with a search for lower electronic states, in our DFT code, 6 runs (616 atoms): 65 to 167 s each on one H100.", "HSE06 single point of carriers that the clean core traps, in the dipole's cell, with a search for lower electronic states, in our DFT code, 2 runs (616 atoms): 119 to 142 s each on one H100.", "dielectric-dependent r²SCAN hybrid single point of the defect in the dipole's cell, with a search for lower electronic states, in our DFT code (617 atoms): 164 s on one H100.", "dielectric-dependent r²SCAN hybrid single point of the host alone in the dipole's cell, with a search for lower electronic states, in our DFT code (616 atoms): 134 s on one H200.", "dielectric-dependent r²SCAN hybrid single point of the host after the guest has left, in the dipole's cell, with a search for lower electronic states, in our DFT code (616 atoms): 148 s on one H100.", "r²SCAN relaxation of the host alone in the perfect supercell, with a search for lower electronic states, in our DFT code (576 atoms): 41 s on one H100.", "r²SCAN relaxation of the defect in the perfect supercell, with a search for lower electronic states, in our DFT code, 8 runs (577 atoms): 47 to 129 s each on one H100.", "HSE06 single point of the defect in the perfect supercell, with a search for lower electronic states, in our DFT code, 2 runs (577 atoms): 102 to 110 s each on one H100.", "HSE06 single point of the host alone in the perfect supercell, with a search for lower electronic states, in our DFT code (576 atoms): 87 s on one H200.", "dielectric-dependent r²SCAN hybrid single point of the defect in the perfect supercell, with a search for lower electronic states, in our DFT code (577 atoms): 133 s on one H100.", "dielectric-dependent r²SCAN hybrid single point of the host alone in the perfect supercell, with a search for lower electronic states, in our DFT code (576 atoms): 114 s on one H200."]}